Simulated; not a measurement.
{"formula": "Cu3MnO6", "space_group": "Cmmm", "property": "relaxed structure and formation energy", "method": {"name": "r²SCAN+U (U = 1.7 eV on Mn)", "program": "dft", "known_error": "On oxides and halides with a U in our tests, it missed measured formation enthalpies by 0.03 eV per atom and volumes by 1% on average. Its competing phases and elements may have used one too. Put on one zero, their energies agreed within 0.13 meV per atom in nine of ten, but about one magnetic run in fifty ended in another state."}, "notes": ["A learned potential took the relaxation's first steps, and DFT finished it. No distortion of lower symmetry was looked for, except any that an order of spins or orbitals brings, so the crystal may be unstable against one.", "The hull is built from a list of measured and predicted phases of these elements, in the same method. Most of those were relaxed by a learned potential and then loosely by DFT, which in a few left the potential's cell as it was.", "The energies of the metals with a U, and of O₂, F₂ and Cl₂, each have a shift that is fitted to measured formation enthalpies.", "The states at the Fermi level are averaged over about 0.1 eV.", "A label such as Cu1 counts that element's sites, in the structure's order.", "The formation energy is relative to fcc Cu, Mn's fitted energy and O₂'s fitted energy.", "Our list of phases has no other structure of this formula, so none was compared.", "r²SCAN binds monovalent Cu in oxides too weakly against divalent Cu and the metal, by about 0.1 eV for each Cu atom in our test against measurement. So it makes Cu₂O unstable against CuO and Cu, though the real one is stable.", "A non-collinear magnetic order, of which none was calculated, may be lower.", "r²SCAN+U can choose the wrong magnetic order, or give one to a crystal that really has none."], "caution": "Some of these results are doubtful; see the notes after them.", "structure": {"cell": {"a": 7.014, "b": 9.553, "c": 2.949}, "sites": [["Cu", "2a", 0, 0, 0], ["Cu", "4f", 0.25, 0.25, 0.5], ["Mn", "2b", 0.5, 0, 0], ["O", "4j", 0, 0.3652, 0.5], ["O", "8p", 0.1896, 0.1275, 0]], "relaxed_in": "r²SCAN+U (U = 1.7 eV on Mn)", "before_relaxation": {"source": "a calculated one from the Alexandria database", "space_group": "Cmmm", "cell": {"a": 7.172, "b": 9.635, "c": 2.994}, "sites": [["Cu", "2a", 0, 0, 0], ["Cu", "4f", 0.25, 0.25, 0.5], ["Mn", "2b", 0.5, 0, 0], ["O", "4j", 0, 0.3654, 0.5], ["O", "8p", 0.191, 0.1287, 0]]}}, "values": {"formation_energy_eV_per_atom": -0.997, "energy_above_hull_meV_per_atom": 80, "band_gap_eV": 0.0, "states_at_fermi_level_per_eV_per_atom": 0.17, "unenhanced_sommerfeld_coefficient_mJ_per_K2_per_mol_of_atoms": 0.39, "density_g_per_cm3": 5.74, "volume_Å3_per_atom": 9.88, "magnetic_order": "ferrimagnetic", "kind_of_order_is_decided_in_this_method": false, "net_moment_μB_per_formula_unit": 0.48, "dimensions_of_bonding": 3, "is_polar": false, "nearest_neighbours_Å": {"Cu–O": 1.8, "Mn–O": 1.96}, "neighbours": {"Cu1": "4 O at 1.80 Å [CuO₄ square, angles 85 to 95°]", "Cu2": "6 O (4 at 1.93 and 2 at 2.07 Å) [CuO₆ octahedron, angles 80 to 100°]", "Mn": "8 O (4 at 1.96 and 4 at 2.50 Å)", "O1": "2 Mn at 1.96 Å and 2 Cu at 2.07 Å", "O2": "3 Cu (1 at 1.80 and 2 at 1.93 Å) and 1 Mn at 2.50 Å"}, "shortest_distances_of_other_pairs_Å": {"Cu–Cu": 2.95, "Mn–Mn": 2.95, "Cu–Mn": 3.31}, "lowest_mixture_of_other_formulas": [{"formula": "Cu3O4", "space_group": "P2_1/c", "share_of_atoms": 0.7, "formation_energy_eV_per_atom": -0.753, "structure_is_by_analogy": true}, {"formula": "MnO2", "space_group": "P4_2/mnm", "share_of_atoms": 0.3, "formation_energy_eV_per_atom": -1.836, "structure_is_from": "the Materials Project"}], "energy_above_that_mixture_meV_per_atom": 80}, "notes_on_the_results": {"notes": ["Through its 4 O, Cu1 shares edges with 2 Mn, and corners with 8 Cu (Cu–O–Cu 125°). Through its 6 O, Cu2 shares edges with 2 Cu and 4 Mn, and corners with 6 Cu (Cu–O–Cu 116 to 125°). Through its 8 O, Mn shares edges with 10 Cu and 2 Mn.", "The relaxed crystal is itself among the listed phases, one from Alexandria.", "Occupations of the d shells' natural orbitals, out of 1 for each spin, with U = 1.7 eV on Mn: Mn, majority 0.99, 0.98 × 2, 0.96, 0.53 and minority 0.24, 0.11, 0.07 × 2, 0.06.", "The electrons with a U may settle in several states, and this is the lowest that a search found in this cell.", "Its electrons could fill whole bands, but these overlap the next by at least 0.74 eV.", "The crystal comes out as a metal with its U, which suits insulators: a U favours moments, and an order of charges or orbitals that would open a gap can be missed."]}, "run_times": {"relaxation_and_ground_state": ["The learned potential PET-OMat, first guess at the structure, which DFT may not use (10 atoms): 7 s on 4 vCPUs (Intel Xeon).", "r²SCAN+U single point, 15 runs (spin-polarised): from 10 s (10 atoms, 96 k-points) to 47 s (20 atoms, 90 k-points, light settings) on 4 vCPUs (AMD EPYC), summing to 5.2 min.", "r²SCAN+U single point, 4 runs (spin-polarised): from 10 s (20 atoms, 96 k-points, light settings) to 14 s (10 atoms, 882 k-points) on 16 vCPUs (AMD EPYC), summing to 51 s.", "r²SCAN+U search for the lowest filling of the orbitals, 2 runs (10 atoms, 45 k-points, spin-polarised, light settings): 10 to 31 s each on 4 vCPUs (AMD EPYC).", "r²SCAN+U relaxation, 2 runs (10 atoms, 384 k-points, spin-polarised, 6 steps): 13 to 16 s each on 16 vCPUs (AMD EPYC).", "r²SCAN+U single point with band energies (10 atoms, 882 k-points, bands at 353 k-points, spin-polarised): 22 s on 16 vCPUs (AMD EPYC).", "Together these used 51 vCPU-minutes."]}}